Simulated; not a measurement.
{"formula": "ScTaCr4", "space_group": "F-43m", "property": "plasma frequency and Fermi velocity", "method": {"name": "r²SCAN", "program": "The DFT code and BoltzTraP2 26.3.1", "known_error": "In our tests on 28 metals, its plasma frequencies missed the measured ones by 13% in the median and were mostly too high, most of all in the magnets Fe and FeSn, at 1.7 and 2.6 times the measured."}, "notes": ["BoltzTraP2 interpolated the bands from 104 irreducible k-points. The sums over the Fermi surface are at 300 K, without spin–orbit coupling. The plasma frequency is Drude's, unscreened. All electrons are taken to have one mean free path λ, which isn't calculated. Correlations that make electrons heavier are left out.", "The remaining notes are on the crystal's structure and ground state.", "r²SCAN puts the magnetic metals Cr, Fe and Co too low in energy beside many of their compounds, so one that has been made can seem unstable, most of all where that element is among its competing phases."], "values": {"plasma_frequency_eV": 3.96, "rms_fermi_velocity_1e5_m_per_s": 4.47, "resistivity_times_mean_free_path_1e-16_ohm_m2": 14.7}, "structure": {"cell": {"a": 6.96}, "sites": [["Sc", "4a", 0, 0, 0], ["Ta", "4c", 0.25, 0.25, 0.25], ["Cr", "16e", 0.6251, 0.6251, 0.6251]], "relaxed_in": "r²SCAN", "starting_structure": "a calculated one from the Alexandria database"}, "ground_state": {"method": "r²SCAN", "program": "dft", "energy_above_hull_meV_per_atom": 178, "magnetic_order": "none"}, "notes_on_the_results": {"notes": ["On their own k-mesh, these sums have 0.42 states per eV and atom at the Fermi level."]}, "run_times": {"this_property": ["r²SCAN single point with band energies, 3 runs (6 atoms, 8×8×8 k-mesh): from 10 s (bands at 45 k-points) to 22 s (bands at 320 k-points) on 4 vCPUs (AMD EPYC), summing to 46 s.", "BoltzTraP2, band interpolation and Boltzmann transport, 2 runs (6 atoms, 6 bands): 6 s (45 irreducible k-points) and 6 s (104 irreducible k-points) on 4 vCPUs (AMD EPYC).", "Together these used 3.9 vCPU-minutes."]}}